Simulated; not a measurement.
{"formula": "Ta2WRh", "space_group": "P4/mmm", "property": "optical response and colour of a metal", "method": {"name": "r²SCAN", "program": "dft", "known_error": "In our tests on 21 metals, its reflectance near 633 nm missed the measured one by 4 percentage points in the median, but by 19 to 28 in copper, TiN and AuAl₂, and in an earlier test by 38 in VN."}, "notes": ["The spectrum is that of independent particles, without local fields or spin–orbit coupling. The free electrons' damping isn't calculated, but taken as 0.1 eV. The transitions between bands are smeared by 0.1 eV, and their lifetimes, which would smooth peaks and dips, are left out.", "A reflectance is a flat surface's at normal incidence, and the colour is that of its mirror reflection in daylight. They and ε are means over polarisations. The film is free-standing and has that mean ε, and the sunlight is AM1.5G. The sphere is far smaller than the wavelength, and a value for a range is a mean over photon energy. The dip is the lowest clear local minimum from 390 to 750 nm, and its place is only rough.", "The lowest plasmon is taken as the first energy at which ε₁ rises through zero with an ε₂ under 2, or under 5 if that zero is sharp. The strongest peak of energy loss can lie far higher. Over 8 eV ε₁ often grazes zero, so the plasmon can be many eV wide, and another zero could have counted. Its energy hasn't been tested against measurement."], "structure": {"cell": {"a": 3.224, "c": 6.297}, "sites": [["Ta", "2g", 0, 0, 0.2473], ["W", "1c", 0.5, 0.5, 0], ["Rh", "1d", 0.5, 0.5, 0.5]], "relaxed_in": "r²SCAN", "starting_structure": "a calculated one from the Alexandria database"}, "values": {"unscreened_plasma_energy_of_free_electrons_eV": 5.02, "least_unscreened_plasma_energy_over_polarisations_eV": 4.87, "polarisation_of_plasmon_and_onset": "none, as they are those of the mean ε", "lowest_plasmon_eV": 22.69, "interband_onset_eV": null, "reflectance_percent": {"450 nm": 57, "550 nm": 62, "633 nm": 62, "650 nm": 61}, "permittivity_at_633_nm": {"ε1": 5.4, "ε2": 40}, "dip_in_reflectance": {"wavelength_nm": 700, "reflectance_percent": 58}, "interband_ε2": {"0.5 eV": 57, "0.75 eV": 44, "1 eV": 37, "1.25 eV": 39, "1.5 eV": 36, "2 eV": 40, "3 eV": 19, "5 eV": 18}, "colour_CIELAB": {"L*": 83, "a*": 0, "b*": 5, "C*": 5}, "sunlight_absorbed_by_an_opaque_piece_percent": 38, "daylight_through_a_10_nm_film_percent": 13, "width_of_hyperbolic_range_eV": 0.0, "absorption_of_a_small_sphere_in_water_um2_per_um3": {"400 to 700 nm": 11, "700 to 1350 nm": 3.7}, "mean_interband_ε2_from_800_to_2500_nm": 41}, "ground_state": {"method": "r²SCAN", "program": "dft", "energy_above_hull_meV_per_atom": 30, "magnetic_order": "none"}, "notes_on_the_results": {"notes": ["The free electrons' plasma energy is 5.02 eV (5.1 across c and 4.9 along c). The mean ε₁ first rises through zero at 0.99 eV, but with an ε₂ of 40 that is too damped to count as a plasmon. The lowest zero that is sharp, or has little loss, is the plasmon at 22.69 eV.", "The mean ε₂ of the transitions between bands is already over 1 at 0.3 eV, the lowest energy that is looked at, so no onset is given. A clear window, in which it stays under 1 just above the plasmon, is looked for only where the plasmon lies under 5 eV.", "The absorption of a small sphere of it in water has no strong, clear peak between 0.5 and 5 eV, but rises to 30 μm² per μm³ by 5 eV. The sphere's plasmon needs ε₁ near −3.5 and a small ε₂.", "From 3.17 eV to 3.77 eV, ε₁ is negative for one polarisation and positive for another, and that is the widest of several such stretches. But to count as hyperbolic it has to be larger in size than ε₂ in both, and no such range is 0.05 eV wide. Within that stretch it comes nearest at 3.32 eV, where ε is −1.8 + 15i across c and 1.7 + 15i along c."]}, "run_times": {"this_property": ["r²SCAN single point with independent-particle optics (4 atoms, 968 k-points, 484-point k-mesh for the optics, 71 bands, k·p interpolation between the k-points): 41 s on 4 vCPUs (AMD EPYC)."]}}